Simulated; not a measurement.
{"formula": "Pd9Cu2Ag", "space_group": "P4/mmm", "property": "magnetic ground state among collinear orders", "method": {"name": "r²SCAN", "program": "dft", "known_error": "On metals with no moment on V to Ni or in an f shell in our tests, it told rightly whether a magnet has a net moment or is an antiferromagnet in 4 of 7, gave moments to 7 of 18 that have no magnetic order, and made weak magnets' moments several times too large. Its competing phases and elements may have used any of our builds. Put on one zero, their energies agreed within 0.13 meV per atom in nine of ten, but about one magnetic run in fifty ended in another state."}, "notes": ["The moments are spins alone, and a site's is that within a sphere whose radius is about 0.4 of its atom's shortest bond.", "A label such as Pd1 counts that element's sites, in the structure's order.", "This is the lowest state found from ten collinear starts."], "caution": "Some of these results are doubtful; see the notes after them.", "structure": {"cell": {"a": 3.884, "c": 11.591}, "sites": [["Pd", "1a", 0, 0, 0], ["Pd", "2e", 0, 0.5, 0.5], ["Pd", "2g", 0, 0, 0.3378], ["Pd", "4i", 0, 0.5, 0.1753], ["Cu", "2h", 0.5, 0.5, 0.3372], ["Ag", "1c", 0.5, 0.5, 0]], "relaxed_in": "r²SCAN", "starting_structure": "a calculated one from the Alexandria database"}, "values": {"magnetic_order": "ferromagnetic", "kind_of_order_is_decided_in_this_method": false, "net_moment_μB_per_formula_unit": 0.73, "magnetisation_T": 0.049, "site_moments_μB": {"Pd1": 0.06, "Pd2": 0.1, "Pd3": 0.09, "Pd4": 0.07}, "spin_polarisation_at_fermi_level_percent": -6}, "ground_state": {"method": "r²SCAN", "program": "dft", "energy_above_hull_meV_per_atom": 7}, "notes_on_the_results": {"notes": ["Its moments are too faint for the states to be ranked, so the kind of order isn't decided.", "The polarisation is averaged over about 0.1 eV, and is negative since it favours the minority spin.", "DFT often gives a metal weak moments that the real one lacks, so this one's may not be real."]}}